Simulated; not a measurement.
{"formula": "PaOBr3", "space_group": "C2/m", "property": "band gap under pressure", "method": {"name": "r²SCAN+rVV10, from cells of slightly less and more volume with the shape and atoms relaxed, at 0 K", "program": "dft", "known_error": "In our tests of r²SCAN on nine mostly stiff crystals without moments, the gap's dE/d ln V was on average 1.0 eV from the measured one and its dE/dP 7 meV per GPa, though a soft crystal's error per GPa can be many times that."}, "notes": ["Its molecules, chains or layers are only weakly bound to one another, so the modulus, and any slope per GPa, is rough.", "The slopes leave out spin–orbit coupling, which can change them.", "The remaining notes are on the crystal's structure and ground state.", "Few compounds of Pa have been made, so a missing competing phase is likelier than usual.", "Where empty 5f levels set the gap, that in r²SCAN+rVV10 can be far narrower than a hybrid functional's, and we haven't tested it against measurement.", "With spin–orbit coupling a gap in r²SCAN+rVV10 is usually too narrow, so it needn't be nearer the real one than the gap without."], "caution": "Some of these results are doubtful; see the notes after them.", "structure": {"cell": {"a": 16.901, "b": 3.992, "c": 9.716, "beta": 118.69}, "sites": [["Pa", "4i", 0.2123, 0, 0.3144], ["O", "4i", 0.2704, 0, 0.585], ["Br", "4i", 0.0403, 0, 0.2492], ["Br", "4i", 0.3796, 0, 0.356], ["Br", "4i", 0.3332, 0, 0.935]], "relaxed_in": "r²SCAN+rVV10", "starting_structure": "a measured one from the Crystallography Open Database"}, "values": {"gap_slope_with_pressure_meV_per_GPa": -14.5, "gap_slope_with_log_volume_eV": 0.24, "least_direct_gap_slope_with_log_volume_eV": 0.11, "hydrostatic_bulk_modulus_GPa": 16.8}, "ground_state": {"method": "r²SCAN+rVV10", "program": "dft", "energy_above_hull_meV_per_atom": 0, "band_gap_eV": 2.06, "band_gap_with_spin_orbit_eV": 1.81, "magnetic_order": "none"}, "notes_on_the_results": {"notes": ["With 2% less and more volume (steps of 0.02 in ln V), and the shape and atoms relaxed, the pressure changes by +0.37 and −0.30 GPa, which is a bulk modulus of 16.8 GPa. Each 1% of volume changes a by 0.51%, b by 0.10% and c by 0.43%, and the angles too.", "The r²SCAN+rVV10 gap changes by −6 meV when squeezed and by +3 meV when stretched, so dE/d ln V is 0.24 eV and dE/dP is −14.5 meV per GPa. The two sides differ, so that slope is rough.", "The least direct gap changes by −2 meV when squeezed and by +2 meV when stretched, so its dE/d ln V is 0.11 eV and its dE/dP is −6.4 meV per GPa.", "A slope of under 1 eV in the volume is within the method's error, so even its sign is unsure.", "The remaining notes are on the crystal's structure and ground state.", "The crystal's relaxation moved far from the starting structure."]}, "run_times": {"this_property": ["r²SCAN+rVV10 relaxation in a fixed cell, 7 runs (10 atoms, 144 k-points): from 23 s (1 step) to 98 s (9 steps) on 16 vCPUs (AMD EPYC), summing to 7.3 min.", "r²SCAN+rVV10 single point with band energies, 3 runs (10 atoms, 36 k-points): from 9 s to 15 s (both of those: bands at 61 k-points) on 16 vCPUs (AMD EPYC), summing to 37 s.", "Together these used 2.1 vCPU-hours."]}}